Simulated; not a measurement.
{"formula": "SrLa2As3", "space_group": "P-3m1", "property": "orbital make-up of the electronic states", "method": {"name": "r²SCAN+rVV10, with Löwdin's projections of the states", "program": "our DFT code", "known_error": "In our tests on 61 crystals, our DFT code and VASP agreed within 0.05 eV on a centre and 1 point on a share nine times in ten, but another choice of orbitals often changes a share by 10 to 60% of itself, and typically moves a centre by 0.1 eV, or by 0.3 for an early metal's d and 0.7 for a metal's p."}, "notes": ["Our DFT code projects the states on free atoms' orbitals, made orthogonal by Löwdin's method, and our own script averages over energy, so counts and shares are approximate.", "A shell's centre is the mean energy of the middle 80% of its filled states, over all its element's atoms, and its marks are the means around their 10% and 90% points. Its count includes its share of the bonds, so a formally empty shell has one too.", "Energies are from the Fermi level, and states are counted down to −12 eV, or −17 for La 5d, As 4s and As 4p. A shell may have gaps between its marks, so its centre is a mean and needn't be a level. Weight in a distant band can pull a mark far out, and the centre too.", "Densities of states are of both spins, and are converged to about 5%, except beside narrow peaks and in dips. Those at the Fermi level are averaged over about 0.1 eV, so beside a steep edge they take in its tail.", "The rest of the states lies in shells that aren't named, such as most elements' outer s, or in no orbital, as between the atoms. Most metals' empty p shells aren't projected on, so their neighbours' counts and shares take in part of that weight.", "The empty d shell of Sr is projected on for the shares, and not for the counts.", "The d shells of Sr and La are wide enough to take in part of the neighbours' states, so their weight in the filled states and at the Fermi level can be too high.", "The f shell of La is empty in the free atom, so its count is mixed in from other states, and its weight in the filled states and at the Fermi level depends much on the projection."], "structure": {"cell": {"a": 4.395, "c": 10.79}, "sites": [["Sr", "1a", 0, 0, 0], ["La", "2d", "1/3", "2/3", 0.3319], ["As", "1b", 0, 0, 0.5], ["As", "2d", "1/3", "2/3", 0.8214]], "relaxed_in": "r²SCAN+rVV10", "starting_structure": "a calculated one from the Alexandria database"}, "values": {"filled_shells": {"La 5d": {"electrons_per_atom": 2.0, "centre_eV": null, "lower_mark_eV": null, "upper_mark_eV": -0.4}, "La 4f": {"electrons_per_atom": 0.2, "centre_eV": -0.68, "lower_mark_eV": -4.0, "upper_mark_eV": -0.1}, "As 4s": {"electrons_per_atom": 1.6, "centre_eV": -9.09, "lower_mark_eV": -9.9, "upper_mark_eV": -8.8}, "As 4p": {"electrons_per_atom": 4.1, "centre_eV": -1.01, "lower_mark_eV": -2.3, "upper_mark_eV": -0.2}}, "states_at_the_fermi_level_per_eV_per_atom": 0.84, "mean_states_per_eV_per_atom_in_ranges_from_the_fermi_level": {"−1.5 to 0 eV": 1.39, "−0.3 to 0 eV": 1.09, "0 to 0.3 eV": 0.48, "0 to 1.5 eV": 0.13}, "shares_at_the_fermi_level_percent": {"As 4p": 76, "La 5d": 8, "La 4f": 7, "Sr 4d": 6, "the rest": 3}, "states_at_the_fermi_level_per_eV_per_atom_of_its_element": {"Sr 4d": 0.32, "La 5d": 0.21, "La 4f": 0.16, "As 4s": 0.004, "As 4p": 1.28}}, "ground_state": {"method": "r²SCAN+rVV10", "program": "our DFT code", "energy_above_hull_meV_per_atom": 103, "magnetic_order": "none"}, "notes_on_the_results": {"notes": ["Part of La 5d lies far down, among the s bands, which pull its lower mark down to −8.3 eV, and can pull its centre too, which comes out at −1.81 eV, so neither is given as a value.", "Within 1.5 eV of the Fermi level the density of states, per eV and atom and averaged over about 0.1 eV, is highest (2.02) at −1.15 eV. It stays above half of that from −1.33 to −0.03 eV. Unaveraged, it is under 0.002, as in a gap or a very light band, from about +0.55 to +1.05 eV."]}, "run_times": {"this_property": ["Our DFT code, r²SCAN+rVV10 single point with density of states, 2 runs (6 atoms, 324 k-points, 1,734-point k-mesh for the density of states): 17 to 20 s each on 16 vCPUs (Intel Xeon).", "Of these, the runs added for the analysis of the shells (methods run: r²SCAN+rVV10) used 4.5 vCPU-minutes.", "Of these, the runs added for the analysis of the Fermi level (methods run: r²SCAN+rVV10) used 5.3 vCPU-minutes.", "A calculation may also rest on runs that weren't added for it."]}}